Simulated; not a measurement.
{"formula": "YGaSn", "space_group": "I4_1md", "property": "optical response and colour of a metal", "method": {"name": "r²SCAN", "program": "dft", "known_error": "In our tests on 21 metals, its reflectance near 633 nm missed the measured one by 4 percentage points in the median, but by 19 to 28 in copper, TiN and AuAl₂, and in an earlier test by 38 in VN."}, "notes": ["The spectrum is that of independent particles, without local fields or spin–orbit coupling. The free electrons' damping isn't calculated, but taken as 0.1 eV. The transitions between bands are smeared by 0.1 eV, and their lifetimes, which would smooth peaks and dips, are left out.", "A reflectance is a flat surface's at normal incidence, and the colour is that of its mirror reflection in daylight. They and ε are means over polarisations. The film is free-standing and has that mean ε, and the sunlight is AM1.5G. The sphere is far smaller than the wavelength, and a value for a range is a mean over photon energy. The dip is the lowest clear local minimum from 390 to 750 nm, and its place is only rough.", "The lowest plasmon is taken as the first energy at which ε₁ rises through zero with an ε₂ under 2, or under 5 if that zero is sharp. The strongest peak of energy loss can lie far higher. Over 8 eV ε₁ often grazes zero, so the plasmon can be many eV wide, and another zero could have counted. Its energy hasn't been tested against measurement."], "values": {"unscreened_plasma_energy_of_free_electrons_eV": 4.17, "least_unscreened_plasma_energy_over_polarisations_eV": 3.89, "polarisation_of_plasmon_and_onset": "along c", "lowest_plasmon_eV": 13.53, "interband_onset_eV": null, "reflectance_percent": {"450 nm": 47, "550 nm": 51, "633 nm": 59, "650 nm": 59}, "permittivity_at_633_nm": {"ε1": -3.8, "ε2": 18}, "dip_in_reflectance": {"wavelength_nm": 480, "reflectance_percent": 45}, "interband_ε2": {"0.5 eV": 65, "0.75 eV": 49, "1 eV": 31, "1.25 eV": 27, "1.5 eV": 26, "2 eV": 17, "3 eV": 16, "5 eV": 8.4}, "plasmonic_quality_−ε1/ε2_at_633_nm": 0.21, "colour_CIELAB": {"L*": 77, "a*": 5, "b*": 6, "C*": 8}, "sunlight_absorbed_by_an_opaque_piece_percent": 42, "daylight_through_a_10_nm_film_percent": 30, "width_of_hyperbolic_range_eV": 0.0, "absorption_of_a_small_sphere_in_water_um2_per_um3": {"400 to 700 nm": 15, "700 to 1350 nm": 5.1}, "mean_interband_ε2_from_800_to_2500_nm": 38}, "structure": {"cell": {"a": 4.232, "c": 16.224}, "sites": [["Y", "4a", 0, 0, 0], ["Ga", "4a", 0, 0, 0.4251], ["Sn", "4a", 0, 0, 0.5849]], "relaxed_in": "r²SCAN", "starting_structure": "a guess, made by putting other elements into a structure that a learned potential had relaxed, and scaling its cell"}, "ground_state": {"method": "r²SCAN", "program": "dft", "energy_above_hull_meV_per_atom": 190, "magnetic_order": "none"}, "notes_on_the_results": {"notes": ["The free electrons' plasma energy is 4.17 eV (3.9 across c and 4.7 along c). The plasmon is given for light polarised along c, where the crystal conducts best. That polarisation's ε₁ first rises through zero at 2.58 eV, but with an ε₂ of 13 that is too damped to count as a plasmon. The lowest zero that is sharp, or has little loss, is the plasmon at 13.53 eV.", "Up to 8 eV, the mean ε₂ of the transitions between bands has a local peak of 18 at 3.6 eV. For light polarised along c, the ε₂ of the transitions between bands is already over 1 at 0.3 eV, the lowest energy that is looked at, so no onset is given. A clear window, in which it stays under 1 just above the plasmon, is looked for only where the plasmon lies under 5 eV.", "At 633 nm, by axis, ε is 2.1 + 20i across c and −16 + 15i along c. Depending on the polarisation, it reflects 52% across c and 73% along c, a contrast of 22 points by the unrounded values.", "The absorption of a small sphere of it in water has no strong, clear peak between 0.5 and 5 eV, but rises to 59 μm² per μm³ by 5 eV. The sphere's plasmon needs ε₁ near −3.5 and a small ε₂.", "From 1.05 eV to 2.58 eV, ε₁ is negative for one polarisation and positive for another, and that is the widest of several such stretches. But to count as hyperbolic it has to be larger in size than ε₂ in both, and no such range is 0.05 eV wide. Within that stretch it comes nearest at 1.24 eV, where ε is 6.1 + 22i across c and −17 + 40i along c."]}, "run_times": {"this_property": ["r²SCAN single point with independent-particle optics (6 atoms, 400 k-points, 200-point k-mesh for the optics, 90 bands, k·p interpolation between the k-points): 50 s on 4 vCPUs (AMD EPYC)."]}}